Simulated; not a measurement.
{"formula": "SrLa3Mn3CrO12", "space_group": "R3", "property": "infrared spectrum", "method": {"name": "r²SCAN+U (U = 1.7 eV on Mn and 1 eV on Cr), from the harmonic vibrations at Γ and the Born charges, with those charges from Berry phases, and with the electronic permittivity in HSE06", "program": "dft", "known_error": "In our tests of r²SCAN on 200 measured infrared and Raman lines of 41 crystals, half of the frequencies were within 1.6% and nine in ten within 7%, soft ones worst, but no intensity was compared with a measurement; none of those tests was on a magnet."}, "notes": ["In our tests HSE06's electronic permittivity was 5% below the measured one in MnO, and 7 to 25% below PBEsol+U's in four oxides.", "By symmetry, the optical modes are 19A + 19E, seen in both Raman and infrared spectra.", "Only a few kinds of bond are examined in naming a mode's motion, so it may also stretch others.", "The lines are at their harmonic, transverse frequencies. Stability away from Γ wasn't calculated. Intensities are areas, averaged over directions and for a mole of the formula as it's written. A relative one has the largest as 100. Brackets give the direction of the field that is absorbed. Only the main shares of the kinetic energy are given.", "The remaining notes are on the crystal's structure and ground state.", "In our tests on oxides, the gap in r²SCAN with a U missed measured ones by 0.5 eV on average, and was about as often too wide as too narrow.", "r²SCAN+U can choose the wrong magnetic order, or give one to a crystal that really has none."], "caution": "Some of these results are doubtful; see the notes after them.", "values": {"infrared_active_lines": 38, "strongest_line_cm-1": 385, "its_intensity_km_per_mol": 5507, "total_intensity_km_per_mol": 26825, "highest_polar_longitudinal_frequency_cm-1": 727, "lines": [{"frequency_cm-1": 40, "symmetry": "E (⊥ c)", "relative_intensity": 0, "raman_active": true, "kinetic_energy": "O 87%"}, {"frequency_cm-1": 106, "symmetry": "E (⊥ c)", "relative_intensity": 0, "raman_active": true, "kinetic_energy": "La 77%"}, {"frequency_cm-1": 111, "symmetry": "E (⊥ c)", "relative_intensity": 0, "raman_active": true, "kinetic_energy": "La 41%, Sr 28%, O 20%"}, {"frequency_cm-1": 113, "symmetry": "A (∥ c)", "relative_intensity": 8, "raman_active": true, "kinetic_energy": "La 79%"}, {"frequency_cm-1": 117, "symmetry": "A (∥ c)", "relative_intensity": 2, "raman_active": true, "kinetic_energy": "La 91%"}, {"frequency_cm-1": 125, "symmetry": "A (∥ c)", "relative_intensity": 0, "raman_active": true, "kinetic_energy": "Sr 78%, La 18%"}, {"frequency_cm-1": 140, "symmetry": "A (∥ c)", "relative_intensity": 14, "raman_active": true, "kinetic_energy": "La 56%, O 21%"}, {"frequency_cm-1": 158, "symmetry": "E (⊥ c)", "relative_intensity": 5, "raman_active": true, "kinetic_energy": "La 64%, O 17%, Sr 15%"}, {"frequency_cm-1": 168, "symmetry": "E (⊥ c)", "relative_intensity": 33, "raman_active": true, "kinetic_energy": "O 27%, La 25%, Sr 25%"}, {"frequency_cm-1": 188, "symmetry": "E (⊥ c)", "relative_intensity": 2, "raman_active": true, "kinetic_energy": "O 61%, Sr 16%"}, {"frequency_cm-1": 200, "symmetry": "E (⊥ c)", "relative_intensity": 0, "raman_active": true, "kinetic_energy": "O 64%, La 17%"}, {"frequency_cm-1": 229, "symmetry": "A (∥ c)", "relative_intensity": 0, "raman_active": true, "kinetic_energy": "O 99%"}, {"frequency_cm-1": 253, "symmetry": "A (∥ c)", "relative_intensity": 0, "raman_active": true, "kinetic_energy": "O 50%, Mn 49%"}, {"frequency_cm-1": 263, "symmetry": "A (∥ c)", "relative_intensity": 6, "raman_active": true, "kinetic_energy": "O 42%, Mn 38%, Cr 17%"}, {"frequency_cm-1": 269, "symmetry": "E (⊥ c)", "relative_intensity": 4, "raman_active": true, "kinetic_energy": "O 91%"}, {"frequency_cm-1": 285, "symmetry": "A (∥ c)", "relative_intensity": 0, "raman_active": true, "kinetic_energy": "O 78%, Mn 17%"}, {"frequency_cm-1": 291, "symmetry": "E (⊥ c)", "relative_intensity": 17, "raman_active": true, "kinetic_energy": "Mn 59%, O 32%"}, {"frequency_cm-1": 311, "symmetry": "A (∥ c)", "relative_intensity": 0, "raman_active": true, "kinetic_energy": "O 92%"}, {"frequency_cm-1": 324, "symmetry": "E (⊥ c)", "relative_intensity": 0, "raman_active": true, "kinetic_energy": "O 71%, Mn 27%"}, {"frequency_cm-1": 328, "symmetry": "A (∥ c)", "relative_intensity": 12, "raman_active": true, "kinetic_energy": "Cr 40%, O 39%, Mn 20%"}, {"frequency_cm-1": 349, "symmetry": "E (⊥ c)", "relative_intensity": 23, "raman_active": true, "kinetic_energy": "Cr 41%, O 40%, Mn 19%"}, {"frequency_cm-1": 366, "symmetry": "A (∥ c)", "relative_intensity": 10, "raman_active": true, "kinetic_energy": "O 83%, Mn 15%"}, {"frequency_cm-1": 379, "symmetry": "A (∥ c)", "relative_intensity": 2, "raman_active": true, "kinetic_energy": "O 78%, Mn 20%"}, {"frequency_cm-1": 385, "symmetry": "E (⊥ c)", "relative_intensity": 100, "raman_active": true, "kinetic_energy": "O 50%, Mn 46%"}, {"frequency_cm-1": 386, "symmetry": "A (∥ c)", "relative_intensity": 8, "raman_active": true, "kinetic_energy": "O 53%, Mn 44%"}, {"frequency_cm-1": 402, "symmetry": "E (⊥ c)", "relative_intensity": 2, "raman_active": true, "kinetic_energy": "O 65%, Mn 22%"}, {"frequency_cm-1": 406, "symmetry": "E (⊥ c)", "relative_intensity": 2, "raman_active": true, "kinetic_energy": "O 70%, Mn 26%"}, {"frequency_cm-1": 426, "symmetry": "E (⊥ c)", "relative_intensity": 0, "raman_active": true, "kinetic_energy": "O 99%"}, {"frequency_cm-1": 445, "symmetry": "A (∥ c)", "relative_intensity": 0, "raman_active": true, "kinetic_energy": "O 84%"}, {"frequency_cm-1": 457, "symmetry": "A (∥ c)", "relative_intensity": 0, "raman_active": true, "kinetic_energy": "O 82%, Mn 15%"}, {"frequency_cm-1": 483, "symmetry": "E (⊥ c)", "relative_intensity": 0, "raman_active": true, "kinetic_energy": "O 93%", "motion": "stretches Mn–O"}, {"frequency_cm-1": 496, "symmetry": "A (∥ c)", "relative_intensity": 0, "raman_active": true, "kinetic_energy": "O 84%, Mn 16%", "motion": "stretches Mn–O"}, {"frequency_cm-1": 510, "symmetry": "E (⊥ c)", "relative_intensity": 47, "raman_active": true, "kinetic_energy": "O 92%", "motion": "stretches Mn–O and Cr–O"}, {"frequency_cm-1": 512, "symmetry": "A (∥ c)", "relative_intensity": 72, "raman_active": true, "kinetic_energy": "O 91%", "motion": "stretches Mn–O and Cr–O"}, {"frequency_cm-1": 555, "symmetry": "A (∥ c)", "relative_intensity": 41, "raman_active": true, "kinetic_energy": "O 90%", "motion": "stretches Mn–O"}, {"frequency_cm-1": 556, "symmetry": "E (⊥ c)", "relative_intensity": 2, "raman_active": true, "kinetic_energy": "O 96%", "motion": "stretches Mn–O and Cr–O"}, {"frequency_cm-1": 574, "symmetry": "E (⊥ c)", "relative_intensity": 71, "raman_active": true, "kinetic_energy": "O 93%", "motion": "stretches Mn–O"}, {"frequency_cm-1": 727, "symmetry": "A (∥ c)", "relative_intensity": 0, "raman_active": true, "kinetic_energy": "O 95%", "motion": "stretches Mn–O and Cr–O"}]}, "structure": {"cell": {"a": 5.517, "c": 26.697}, "sites": [["Sr", "3a", 0, 0, 0.0002], ["La", "3a", 0, 0, 0.252], ["La", "3a", 0, 0, 0.4993], ["La", "3a", 0, 0, 0.7481], ["Mn", "3a", 0, 0, 0.3752], ["Mn", "3a", 0, 0, 0.6252], ["Mn", "3a", 0, 0, 0.8744], ["Cr", "3a", 0, 0, 0.1249], ["O", "9b", 0.0033, 0.5577, 0.4999], ["O", "9b", 0.0103, 0.5451, 0.0012], ["O", "9b", 0.114, 0.3405, 0.085], ["O", "9b", 0.1169, 0.3399, 0.5806]], "relaxed_in": "r²SCAN+U (U = 1.7 eV on Mn and 1 eV on Cr)", "starting_structure": "a calculated one from the Alexandria database"}, "ground_state": {"method": "r²SCAN+U", "program": "dft", "energy_above_hull_meV_per_atom": 9, "magnetic_order": "ferrimagnetic"}, "notes_on_the_results": {"notes": ["Those differ slightly, which adds to the error of any difference between the runs, and can by itself fail a check.", "The Born charges, as means over directions and each element's atoms, are 2.45 for Sr, 4.39 for La, 3.26 for Mn, 5.10 for Cr and −2.54 for O. A line's dipole needn't follow from the mean Born charges, since their principal values run from 1.14 to 4.36 for Mn and from −6.51 to −0.61 for O."]}, "run_times": {"this_property": ["r²SCAN+U finite-difference Γ-point phonons with their ground state (20 atoms, 196 k-points, spin-polarised): 12 min on 16 vCPUs (AMD EPYC).", "r²SCAN+U single point with Berry-phase polarisation, 41 runs (20 atoms, 7×7×7 k-mesh, spin-polarised): 50 s to 4.1 min each on 16 vCPUs, summing to 77 min.", "HSE06 single point (20 atoms, 32 k-points, spin-polarised): 43 s on 16 vCPUs (AMD EPYC).", "HSE06 DFPT permittivity and Born charges with their ground state (20 atoms, 32 k-points, further k-points of its own for the field's response, spin-polarised): 43 min on 32 vCPUs (Intel Xeon).", "r²SCAN+U finite-difference Γ-point phonons with their ground state (20 atoms, 864 k-points, spin-polarised): 87 min on 16 vCPUs (AMD EPYC).", "Together these used 70 vCPU-hours."]}}